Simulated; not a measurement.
{"formula": "KZnAs", "space_group": "P-6m2", "property": "band gap under pressure", "method": {"name": "r²SCAN+rVV10, from cells of slightly less and more volume with the shape and atoms relaxed, at 0 K", "program": "our DFT code", "known_error": "In our tests of r²SCAN on nine mostly stiff crystals without moments, the gap's dE/d ln V was on average 1.0 eV from the measured one and its dE/dP 7 meV per GPa, though a soft crystal's error per GPa can be many times that."}, "notes": ["The remaining notes are on the crystal's structure and ground state.", "A real form can lie above another if it is made at high pressure or temperature. DFT can also misrank two forms, as r²SCAN puts rutile above anatase, and hcp Co above bcc."], "caution": "The crystal's structure or ground state is in some doubt; see the notes after the results.", "structure": {"cell": {"a": 4.185, "c": 5.116}, "sites": [["K", "1a", 0, 0, 0], ["Zn", "1d", "1/3", "2/3", 0.5], ["As", "1f", "2/3", "1/3", 0.5]], "relaxed_in": "r²SCAN+rVV10", "starting_structure": "a calculated one from the Materials Project"}, "values": {"gap_slope_with_pressure_meV_per_GPa": 94.1, "gap_slope_with_log_volume_eV": -3.17, "least_direct_gap_slope_with_log_volume_eV": -3.64, "hydrostatic_bulk_modulus_GPa": 33.7}, "ground_state": {"method": "r²SCAN+rVV10", "program": "our DFT code", "energy_above_hull_meV_per_atom": 10, "band_gap_eV": 0.75, "magnetic_order": "none"}, "repeats": [{"of": "a calculation under pressure", "report": ["This is VASP's calculation of the response to pressure, in r²SCAN+rVV10, after the crystal was relaxed again.", "Under pressure: with 2% less and more volume (steps of 0.02 in ln V), and the shape and atoms relaxed, the pressure changes by +0.71 and −0.65 GPa, which is a bulk modulus of 33.9 GPa.", "The r²SCAN+rVV10 gap changes by +63 meV when squeezed and by −63 meV when stretched, so dE/d ln V is −3.15 eV and dE/dP is 93.0 meV per GPa.", "The least direct gap changes by +73 meV when squeezed and by −72 meV when stretched, so its dE/d ln V is −3.63 eV and its dE/dP is 107.1 meV per GPa.", "To allow for noise, this repeat takes a kink 1.5 times as large as a first run would. It may leave a strained cell's shape less fully relaxed, and doesn't refine its search for the band edges."], "run_times": {"this_calculation": ["The learned potential PET-OMat, finite-difference Hessian to precondition DFT's relaxation, 4 runs (3 atoms): 1 to 8 s each on 4 vCPUs (AMD EPYC), summing to 11 s."]}}], "notes_on_the_results": {"notes": ["With 2% less and more volume (steps of 0.02 in ln V), and the shape and atoms relaxed, the pressure changes by +0.70 and −0.65 GPa, which is a bulk modulus of 33.7 GPa. Each 1% of volume changes a by 0.20% and c by 0.61%.", "The r²SCAN+rVV10 gap changes by +64 meV when squeezed and by −63 meV when stretched, so dE/d ln V is −3.17 eV and dE/dP is 94.1 meV per GPa.", "The least direct gap changes by +74 meV when squeezed and by −72 meV when stretched, so its dE/d ln V is −3.64 eV and its dE/dP is 108.2 meV per GPa.", "The remaining notes are on the crystal's structure and ground state.", "The crystal lies 10 meV per atom above another structure of this formula, a measured one (COD 7221178) in space group P6_3/mmc.", "At its size, the gap in r²SCAN+rVV10 is typically 20 to 40% too narrow, by our tests, and can be under half the real one."]}, "run_times": {"this_property": ["Our DFT code, r²SCAN+rVV10 relaxation in a fixed cell, 5 runs (3 atoms, 648 k-points, 1 step): 6 to 8 s each on 4 vCPUs (AMD EPYC), summing to 35 s.", "Our DFT code, r²SCAN+rVV10 single point with band energies, 3 runs (3 atoms, 384 k-points, bands at 52 k-points): 6 to 7 s each on 4 vCPUs (AMD EPYC), summing to 20 s.", "Together these used 3.7 vCPU-minutes."]}}